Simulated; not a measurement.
{"series": "A molecule parts over two of the surface's atoms (the proton's relay: none; the surface: bare TiN(100); the atoms to which its halves are drawn: Ti and N)", "what_changes": "the etchant", "about": "These values are gathered from the members' own records, and the series may have further members that aren't given here. A pair of members is compared in the methods that have both. The methods disagree on it if two put it in opposite orders, each by more than any stated margin, and it's otherwise too close to tell if one is within that margin. Signs are counted likewise. A percentage is null where the mean size is within the margin. Agreement between methods doesn't show that they're right.", "quantities": [{"quantity": "the largest rise on the whole way from the reactants to the products, any desorption included, in eV", "methods_and_checks": ["Plane-wave PAW DFT on slabs in the DFT code, with no zero-point terms. A learned potential proposed the structures, r²SCAN+rVV10 converged them, and any other method is a single point on those. This sort of step hasn't been checked against measurements. Where 17 saddles from the same search were set against experiments, mostly for small molecules on silicon and metals, r²SCAN+rVV10's energy from the gas was off by 0.38 eV on average (70% of their mean size), and too low in 16. In a related check of 14 measured bonds of H, O, Cl and I atoms to metals, r²SCAN+rVV10 overbound by a mean 12% (28% in the four with a halogen), where RPBE erred by 5%. RPBE has no dispersion term, so can put a state that dispersion binds, as it does a large adsorbed molecule, far too high. The methods' agreement is therefore also counted without it."], "members": [{"member": "HBr", "note": "No saddle was found. Its own record lists a doubt.", "r²SCAN+rVV10": 0.0}, {"member": "HCl", "note": "No saddle was found. Its own record lists a doubt.", "r²SCAN+rVV10": 0.0}, {"member": "HF", "note": "No saddle was found. Its own record lists a doubt.", "r²SCAN+rVV10": 0.0}]}, {"quantity": "the reaction energy, in eV", "methods_and_checks": ["Plane-wave PAW DFT on slabs in the DFT code, with no zero-point terms. A learned potential proposed the structures, r²SCAN+rVV10 converged them, and any other method is a single point on those. This sort of step hasn't been checked against measurements. Where 17 saddles from the same search were set against experiments, mostly for small molecules on silicon and metals, r²SCAN+rVV10's energy from the gas was off by 0.38 eV on average (70% of their mean size), and too low in 16. In a related check of 14 measured bonds of H, O, Cl and I atoms to metals, r²SCAN+rVV10 overbound by a mean 12% (28% in the four with a halogen), where RPBE erred by 5%. RPBE has no dispersion term, so can put a state that dispersion binds, as it does a large adsorbed molecule, far too high. The methods' agreement is therefore also counted without it."], "members": [{"member": "HBr", "note": "Its own record lists a doubt. Its path ends as Br (on 1 Ti) + H (on 1 N).", "r²SCAN+rVV10": -1.58, "rev-vdW-DF2": -1.32, "RPBE": -0.87}, {"member": "HCl", "note": "Its own record lists a doubt. Its path ends as Cl (on 1 Ti) + H (on 1 N).", "r²SCAN+rVV10": -1.43, "rev-vdW-DF2": -1.2, "RPBE": -0.77}, {"member": "HF", "note": "Its own record lists a doubt. Its path ends as F (on 1 Ti) + H (on 1 N).", "r²SCAN+rVV10": -1.3, "rev-vdW-DF2": -1.08, "RPBE": -0.73}], "agreement": {"margin": 0.03, "all methods but RPBE": {"on_each_member's_sign": {"agree": 3, "disagree": 0}, "on_each_pair's_order": {"agree": 3, "disagree": 0}}, "all methods": {"on_each_member's_sign": {"agree": 3, "disagree": 0}, "on_each_pair's_order": {"agree": 3, "disagree": 0}}, "rev-vdW-DF2 against r²SCAN+rVV10": {"on_each_member's_sign": {"agree": 3, "disagree": 0}, "on_each_pair's_order": {"agree": 3, "disagree": 0}, "mean_difference": 0.237, "mean_absolute_difference_as_percent_of_the_mean_size": 16.5, "mean_absolute_difference_in_changes_between_members_as_percent_of_their_mean_size": 14.3}, "RPBE against r²SCAN+rVV10": {"on_each_member's_sign": {"agree": 3, "disagree": 0}, "on_each_pair's_order": {"agree": 3, "disagree": 0}, "mean_difference": 0.647, "mean_absolute_difference_as_percent_of_the_mean_size": 45.0, "mean_absolute_difference_in_changes_between_members_as_percent_of_their_mean_size": 50.0}}}]}